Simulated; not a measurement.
{"formula": "Cr6AlSi", "space_group": "Pm-3", "property": "relaxed structure and formation energy", "method": {"name": "r²SCAN", "program": "dft", "known_error": "On magnetic metals in our tests, it missed measured formation enthalpies by 0.08 eV per atom and volumes by 2% on average. Its competing phases and elements may have used any of our builds. Put on one zero, their energies agreed within 0.13 meV per atom in nine of ten, but about one magnetic run in fifty ended in another state."}, "notes": ["A learned potential took the relaxation's first steps, and DFT finished it. No distortion of lower symmetry was looked for, except any that an order of spins or orbitals brings, so the crystal may be unstable against one.", "The hull is built from a list of measured and predicted phases of these elements, in the same method. Most of those were relaxed by a learned potential and then loosely by DFT, which in a few left the potential's cell as it was.", "In our tests the cohesive energies of 22 transition metals missed by 0.4 eV per atom on average, and a compound carries its elements' errors in proportion.", "The states at the Fermi level are averaged over about 0.1 eV.", "The formation energy is relative to antiferromagnetic bcc Cr, fcc Al and diamond Si.", "Our list of phases has no other structure of this formula, so none was compared.", "The relaxed crystal is itself among the listed phases, one from the Materials Project.", "r²SCAN puts the magnetic metals Cr, Fe and Co too low in energy beside many of their compounds, so one that has been made can seem unstable, most of all where that element is among its competing phases. In our tests, the formation energies of CoSb, Co₂P, Zr₂Co, HfCo₂, FeGe, FeSi and Cr₃Si lay about 0.1 to 0.2 eV per atom above measured ones, but those of Pt's alloys with Cr or Fe (CrPt₃, FePt, FePt₃ and Fe₃Pt) lay about as far below.", "r²SCAN can give a metal moments that are too large, or that the real one lacks, and can choose the wrong order."], "caution": "Some of these results are doubtful; see the notes after them.", "values": {"formation_energy_eV_per_atom": -0.046, "energy_above_hull_meV_per_atom": 101, "cohesive_energy_eV_per_atom": 3.69, "band_gap_eV": 0.0, "states_at_fermi_level_per_eV_per_atom": 0.44, "unenhanced_sommerfeld_coefficient_mJ_per_K2_per_mol_of_atoms": 1.03, "density_g_per_cm3": 6.14, "volume_Å3_per_atom": 12.4, "magnetic_order": "antiferromagnetic", "kind_of_order_is_decided_in_this_method": true, "net_moment_μB_per_formula_unit": 0.0, "dimensions_of_bonding": 3, "is_polar": false, "nearest_neighbours_Å": {"Cr–Cr": 2.27, "Cr–Si": 2.58, "Cr–Al": 2.6}, "neighbours": {"Cr": "10 Cr (1 at 2.27, 1 at 2.36 and 8 at 2.84 Å), 2 Si at 2.58 Å and 2 Al at 2.60 Å", "Al": "12 Cr at 2.60 Å [icosahedron]", "Si": "12 Cr at 2.58 Å [icosahedron]"}, "lowest_mixture_of_other_formulas": [{"formula": "Cr3Si", "space_group": "Pm-3n", "share_of_atoms": 0.5, "formation_energy_eV_per_atom": -0.161, "structure_is_from": "the Materials Project"}, {"formula": "Cr4Al", "space_group": "I4/m", "share_of_atoms": 0.417, "formation_energy_eV_per_atom": -0.113, "structure_is_from": "Alexandria"}, {"formula": "CrAl", "space_group": "Pm-3m", "share_of_atoms": 0.083, "formation_energy_eV_per_atom": -0.232, "structure_is_by_analogy": true}], "energy_above_that_mixture_meV_per_atom": 101}, "structure": {"cell": {"a": 4.63}, "sites": [["Cr", "6f", 0.2549, 0, 0.5], ["Al", "1a", 0, 0, 0], ["Si", "1b", 0.5, 0.5, 0.5]], "relaxed_in": "r²SCAN", "before_relaxation": {"source": "a calculated one from the Alexandria database", "space_group": "Pm-3", "cell": {"a": 4.555}, "sites": [["Cr", "6f", 0.2543, 0, 0.5], ["Al", "1a", 0, 0, 0], ["Si", "1b", 0.5, 0.5, 0.5]]}}, "notes_on_the_results": {"notes": ["In its magnetic order, a distortion strains the crystal by up to 1.0%, which is averaged out in the structure that is given."]}, "run_times": {"relaxation_and_ground_state": ["The learned potential PET-OMat, first guess at the structure, which DFT may not use (8 atoms): 15 s on 4 vCPUs (AMD EPYC).", "r²SCAN single point, 16 runs (8 atoms): from 6 s (432 k-points, light settings) to 26 s (432 k-points, spin-polarised, light settings) on 4 vCPUs (AMD EPYC), summing to 3.9 min.", "r²SCAN single point, 14 runs (spin-polarised): from 8 s (16 atoms, 6×6×6 k-mesh, light settings) to 21 s (16 atoms, 216 k-points, light settings) on 16 vCPUs (AMD EPYC), summing to 2.8 min.", "r²SCAN relaxation, 2 runs (8 atoms, 432 k-points, 6 steps): 11 to 13 s each on 4 vCPUs (AMD EPYC).", "r²SCAN relaxation, 2 runs (8 atoms, 432 k-points, spin-polarised): 22 s (7 steps) and 27 s (12 steps) on 16 vCPUs (AMD EPYC).", "r²SCAN single point with band energies (8 atoms, 896 k-points, bands at 342 k-points, spin-polarised): 28 s on 16 vCPUs (AMD EPYC).", "Together these used 83 vCPU-minutes."]}}